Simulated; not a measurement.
{"formula": "LaGa2Al2", "space_group": "I4/mmm", "property": "phonon spectrum", "method": {"name": "harmonic phonons by finite displacements in r²SCAN", "program": "The DFT code for the forces and phonopy 4.13 for the interpolation, with our own scripts for the force constants and sums", "known_error": "In our tests on crystals that r²SCAN makes metals without moments, the entropy at 298 K was typically 2% from the measured one and at worst 13% too low (13 crystals), the highest optical frequency at Γ, without any longitudinal shift, typically 4% and at worst 14% (14), and the zone's boundary wasn't tested."}, "notes": ["The force constants are from frozen waves at 10 distinct wavevectors, on a superlattice that is at least 12 Å across.", "The electrons are smeared by 0.15 eV, which weakens any anomaly that comes from the Fermi surface.", "The sums over the modes are given whether or not the crystal survives to each temperature, and leave out anharmonicity, thermal expansion and the electrons' part.", "The k-points can move a metal's low modes far: in our tests a denser mesh raised one by half in one metal, and made a large imaginary one real in another.", "An instability that the Fermi surface causes between the calculated wavevectors could be missed, as could a weak one to a uniform strain.", "The Debye temperature is that of a Debye spectrum with the same mean frequency, and can lie far from the usual one, which rests on the sound waves.", "The dispersion's lines are in the reciprocal axes of the conventional cell, and run from Γ up to the wave that doubles the primitive cell. A point with * is interpolated, which is least sure for the lowest branches, and can make a real mode imaginary.", "Wavevectors q are in the reciprocal axes of the conventional cell."], "values": {"has_imaginary_modes": false, "highest_frequency_cm-1": 284, "optical_frequencies_at_gamma_cm-1": [90, 90, 108, 128, 128, 212, 231, 231, 235, 276, 276, 283], "frequencies_at_zone_boundary_cm-1": {"q = (0, 0, 1)": [49, 49, 93, 93, 99, 125, 125, 143, 148, 231, 231, 237, 276, 276, 284], "q = (1/2, 1/2, 0)": [80, 88, 97, 103, 119, 127, 163, 163, 166, 213, 214, 263, 263, 267, 278], "q = (1/2, 0, 1/2)": [83, 84, 97, 98, 102, 104, 136, 142, 173, 238, 240, 257, 257, 270, 271]}, "dispersion_cm-1": {"(ζ, 0, 0)": {"ζ = 0": [0, 0, 0, 90, 90, 108, 128, 128, 212, 231, 231, 235, 276, 276, 283], "ζ = 1/4*": [50, 57, 87, 97, 99, 118, 119, 125, 196, 225, 239, 258, 265, 273, 276], "ζ = 1/2": [86, 92, 99, 100, 104, 104, 133, 143, 174, 236, 243, 256, 257, 268, 274], "ζ = 3/4*": [77, 78, 80, 98, 110, 119, 131, 146, 155, 221, 238, 256, 265, 270, 282], "ζ = 1": [49, 49, 93, 93, 99, 125, 125, 143, 148, 231, 231, 237, 276, 276, 284]}, "(ζ, ζ, 0)": {"ζ = 0": [0, 0, 0, 90, 90, 108, 128, 128, 212, 231, 231, 235, 276, 276, 283], "ζ = 1/8*": [34, 38, 67, 97, 104, 105, 122, 127, 206, 218, 240, 250, 270, 274, 280], "ζ = 1/4": [65, 66, 92, 102, 111, 125, 127, 131, 194, 210, 253, 256, 261, 265, 277], "ζ = 3/8*": [80, 83, 93, 101, 116, 127, 150, 153, 179, 211, 229, 262, 266, 269, 272], "ζ = 1/2": [80, 88, 97, 103, 119, 127, 163, 163, 166, 213, 214, 263, 263, 267, 278]}, "(0, 0, ζ)": {"ζ = 0": [0, 0, 0, 90, 90, 108, 128, 128, 212, 231, 231, 235, 276, 276, 283], "ζ = 1/4*": [17, 17, 34, 89, 89, 105, 127, 127, 206, 231, 231, 234, 275, 275, 282], "ζ = 1/2": [33, 33, 67, 88, 88, 105, 126, 126, 191, 231, 231, 234, 275, 275, 282], "ζ = 3/4*": [45, 45, 91, 91, 91, 119, 125, 125, 170, 231, 231, 235, 275, 275, 283], "ζ = 1": [49, 49, 93, 93, 99, 125, 125, 143, 148, 231, 231, 237, 276, 276, 284]}}, "density_of_states": {"bin_width_cm-1": 20, "percent_of_modes": [0, 1, 2, 5, 16, 15, 9, 6, 5, 2, 4, 6, 9, 20, 1]}, "mean_frequency_cm-1": 169, "mean_frequency_by_element_cm-1": {"La": 97, "Ga": 148, "Al": 226}, "debye_temperature_of_the_mean_frequency_K": 325, "widest_gap_cm-1": 0, "zero_point_energy_meV_per_atom": 31.5, "vibrational_free_energy_meV_per_atom": {"50 K": 31, "100 K": 27, "200 K": 8, "298 K": -22, "600 K": -156, "1000 K": -393}, "vibrational_entropy_J_per_K_mol_atoms": {"50 K": 3.4, "100 K": 11.3, "200 K": 24.5, "298 K": 33.6, "600 K": 50.4, "1000 K": 63.0}, "isochoric_heat_capacity_J_per_K_mol_atoms": {"50 K": 7.3, "100 K": 15.6, "200 K": 21.7, "298 K": 23.4, "600 K": 24.5, "1000 K": 24.8}, "isochoric_specific_heat_at_298_K_J_per_g_K": 0.352, "mean_on_site_force_constant_N_per_m": {"La": 83, "Ga": 107, "Al": 87}, "rms_displacement_along_one_axis_at_298_K_Å": {"La": 0.085, "Ga": 0.093, "Al": 0.098}, "rms_displacement_along_one_axis_at_0_K_Å": {"La": 0.037, "Ga": 0.044, "Al": 0.056}, "rms_displacement_by_axis_at_298_K_Å": {"La": {"c": 0.089, "perpendicular to c": 0.084}, "Ga": {"c": 0.095, "perpendicular to c": 0.092}, "Al": {"c": 0.095, "perpendicular to c": 0.099}}}, "structure": {"cell": {"a": 4.265, "c": 11.145}, "sites": [["La", "2a", 0, 0, 0], ["Ga", "4e", 0, 0, 0.386], ["Al", "4d", 0, 0.5, 0.25]], "relaxed_in": "r²SCAN", "starting_structure": "a calculated one from the Materials Project"}, "ground_state": {"method": "r²SCAN", "program": "dft", "energy_above_hull_meV_per_atom": 0, "magnetic_order": "none"}, "notes_on_the_results": {"notes": ["The zone's boundary is listed only where a wave doubles the cell. The softest mode there has 56% of its kinetic energy on La and 38% on Ga, and moves the atoms mostly perpendicular to c. La moves furthest.", "The spectrum has no gap wider than 6 cm⁻¹."]}, "run_times": {"this_property": ["r²SCAN single point (5 atoms, 1,024 k-points): 12 s on 4 vCPUs (AMD EPYC).", "r²SCAN single point, 35 runs: from 13 s (5 atoms, 1,024 k-points) to 81 s (20 atoms, 256 k-points) on 16 vCPUs, summing to 22 min.", "phonopy, phonon spectrum and thermal properties from given force constants (5 atoms): 1 s on 4 vCPUs (AMD EPYC).", "phonopy, phonon density of states from given force constants (5 atoms): 2 s on 4 vCPUs (AMD EPYC).", "phonopy, phonon dispersion from given force constants (5 atoms): 1 s on 4 vCPUs (AMD EPYC).", "Together these used 6.0 vCPU-hours."]}}